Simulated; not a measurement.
{"formula": "MnPt2Al4", "space_group": "R-3m", "property": "magnetic ground state among collinear orders", "method": {"name": "r²SCAN", "program": "dft", "known_error": "On metals of V to Ni other than oxides and halides in our tests, it told rightly whether a magnet has a net moment or is an antiferromagnet in 82 of 96, made strong magnets' net moments 14% too large on average, and gave moments to 13 of 22 that have no magnetic order. Its competing phases and elements may have used any of our builds. Put on one zero, their energies agreed within 0.13 meV per atom in nine of ten, but about one magnetic run in fifty ended in another state."}, "notes": ["The moments are spins alone, and a site's is that within a sphere whose radius is about 0.4 of its atom's shortest bond.", "The values with spin–orbit coupling rest on a further run, with no atom moved and the spins started along c. All the others leave it out.", "Plain r²SCAN's moments in the antiferromagnetic metals that we tested were about right where the measured ones are large, but 1 to 2 μB too high where those are about 2 μB or less. Plain r²SCAN also gives moments, small or large, to many metals that have no magnetic order."], "caution": "Some of these results are doubtful; see the notes after them.", "values": {"magnetic_order": "antiferromagnetic", "kind_of_order_is_decided_in_this_method": true, "net_moment_μB_per_formula_unit": 0.0, "site_moments_μB": {"Mn": [3.66, -3.66], "Pt": [0.08, -0.08]}, "with_spin_orbit": {"sizes_of_spin_moments_μB": {"Mn": 3.66}}, "without_it_on_the_same_k_points": {"sizes_of_spin_moments_μB": {"Mn": 3.65}}, "list_of_orders": [{"order": "the ground state's order (spins opposed in none of the Mn–Mn pairs at 4.27 Å, all at 7.27 Å and none at 7.39 Å)", "energy_meV_per_magnetic_atom": -30}, {"order": "parallel spins", "energy_meV_per_magnetic_atom": 0}, {"order": "spins opposed in 2/3 of the Mn–Mn pairs at 4.27 Å, 2/3 at 7.27 Å and 2/3 at 7.39 Å", "energy_meV_per_magnetic_atom": 16.3}, {"order": "spins opposed in 2/3 of the Mn–Mn pairs at 4.27 Å, 1/3 at 7.27 Å and 2/3 at 7.39 Å", "energy_meV_per_magnetic_atom": 29}]}, "structure": {"cell": {"a": 4.266, "c": 20.491}, "sites": [["Mn", "3a", 0, 0, 0], ["Pt", "6c", 0, 0, 0.2534], ["Al", "6c", 0, 0, 0.1303], ["Al", "6c", 0, 0, 0.3857]], "relaxed_in": "r²SCAN", "starting_structure": "a calculated one from the Alexandria database"}, "ground_state": {"method": "r²SCAN", "program": "dft", "energy_above_hull_meV_per_atom": 0}, "notes_on_the_results": {"notes": ["By their coarse meshes of k-points, the list's energies can be several meV off.", "Spins are parallel out to 4.27 Å, and opposed in all of the Mn–Mn pairs at 7.26 Å and in none at 7.39 Å. The spins form alternating (001) layers, 6.8 Å apart.", "This is the lowest state found from five collinear starts. The list's distances and energies, per Mn, are from rougher runs with fewer k-points, on the structure relaxed from parallel spins. With the two compared states relaxed and with the full k-points, this state lies 21 meV per Mn below parallel spins. The list leaves out further states, from +42 up."]}}